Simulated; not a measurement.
{"formula": "La6GaSb2", "space_group": "P-62m", "property": "magnetic moments under pressure", "method": {"name": "r²SCAN+rVV10, from cells of slightly less and more volume with the shape and atoms relaxed, at 0 K", "program": "dft", "known_error": "In our tests of r²SCAN on three strongly magnetic metals, the net moment's fall with pressure was within 12% of the measured one in two of them, but three times too small in YFe₂, and in 29 crystals whose d ln m/d ln V was 1 or more, another meta-GGA found no magnetic order in half, and typically differed by a factor of two in the rest."}, "notes": ["The values leave out spin–orbit coupling.", "The remaining notes are on the crystal's structure and ground state.", "r²SCAN+rVV10 can give a metal moments that are too large, or that the real one lacks, and can choose the wrong order."], "values": {"log_moment_slope_with_log_volume": 0.77, "hydrostatic_bulk_modulus_GPa": 48.9}, "structure": {"cell": {"a": 8.661, "c": 4.552}, "sites": [["La", "3f", 0.4118, 0, 0], ["La", "3g", 0.7544, 0, 0.5], ["Ga", "1a", 0, 0, 0], ["Sb", "2d", "1/3", "2/3", 0.5]], "relaxed_in": "r²SCAN+rVV10", "starting_structure": "a calculated one from the Alexandria database"}, "ground_state": {"method": "r²SCAN+rVV10", "program": "dft", "energy_above_hull_meV_per_atom": 1, "magnetic_order": "ferromagnetic"}, "notes_on_the_results": {"notes": ["With 2% less and more volume (steps of 0.02 in ln V), and the shape and atoms relaxed, in the same magnetic order, the pressure changes by +1.01 and −0.95 GPa, which is a bulk modulus of 48.9 GPa. Each 1% of volume changes a by 0.29% and c by 0.41%.", "The integral of the spin density's size, which is 0.74 μB per atom, changes by −1.67% when squeezed and by +1.42% when stretched, so d ln m/d ln V is 0.77. The net moment changes by −0.089 and +0.071 μB per formula unit."]}, "run_times": {"this_property": ["r²SCAN+rVV10 relaxation in a fixed cell, 5 runs (9 atoms, 396 k-points, spin-polarised): from 34 s (1 step) to 87 s (3 steps) on 16 vCPUs, summing to 4.5 min."]}}